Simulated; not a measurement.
{"film": "amorphous Ga–Zn oxide (Ga:Zn = 5:1)", "defect": "one added H", "method": "Plane-wave PAW DFT in VASP 6.6.1, with the potentials In_d, Ga_d_GW, Zn, O and H, at 450 eV, in a periodic amorphous cell of about 72 metal atoms, made self-consistent at the one k-point (¼, ¼, ¼). Each run begins with a rough one in PBEsol, which in a charged cell gives a BRMIX warning, as it starts from neutral atoms. Every run is a single point at a structure that r²SCAN relaxed in our DFT code, in a cell that a learned potential had quenched. A defect's structure is a minimum from a search about one site. It needn't be the lowest there, nor its charge the stable one. The cell has one defect for about 100 O, and a uniform background cancels any charge. Its O are matched to the perfect film's by the least movement, which also names any vacant site, and a distance from the defect is from the nearest of that site and its H. The O K edge is the absorption of X-rays by one O's 1s electron, in the dipole approximation, as the mean of three polarisations. The cell is made self-consistent, without spin, with a whole 1s electron or half of one taken from that O and from the cell, in the meta-GGA r²SCAN or LAK. With that density held, the empty levels are found at four special k-points. A line's energy is its level, plus the cost in total energy of the whole hole in the same functional, plus one constant for each method, which puts crystalline ZnO's highest peak at 537.6 eV, the median of seven published spectra, which span 1.1 eV. Lines are Gaussians, 1 eV wide at half height, and there are no vibrations or excitations of a second electron. Everything is for 528 to 548 eV. The edge is where the cross-section first reaches 0.25 Mb, the mean energy is weighted by it, and a peak is a maximum that stands out by 3% of the highest. An initial-state shift is the depth of r²SCAN's 1s level with no hole, less the mean in the perfect cell. For that, the levels of the half of the atoms that lie furthest from the defect are aligned with the perfect cell's. The O is the hydroxyl's, or at a vacancy the one within 4 Å whose level the vacancy changes most, up or down. It's compared with the O at the same site of the perfect film. A film's spectrum would be the mean over all its O. The initial-state shifts aren't corrected for the charged defect's periodic images or background. In, Ga and Zn count as bonded to O within 2.65, 2.35 and 2.5 Å, and to H within 2.45, 2.2 and 2.25, and H to O within 1.3.", "film's_making": "The film is modelled by 8 cubic, periodic and stoichiometric cells of 174 atoms, with no surface and no hydrogen of their own. A learned potential cooled each from a melt, at 10 K/ps from 1,900 to 700 K, at no pressure. r²SCAN relaxed the cells to zero pressure, though a cube keeps a shear stress of about 1 GPa, and aged them: it put a vacancy (neutral, and +2) or a proton at each O, or a hydride beside each metal atom, relaxed, undid that and relaxed again, and kept any form that was over 0.04 eV lower with no O–O or metal–metal bond. A wider search can still find lower ones. A sputtered or ALD film isn't made so, and its structure may differ.", "known_errors": "At three sites in r²SCAN with a whole hole, a 3×3×3 mesh in place of the four k-points changed the cross-section by 1% on average, and moved the edge and peaks by at most 0.1 eV, though a faint peak can come or go. No larger cell was tried, and no second code has repeated a spectrum.", "lab_check": "Six measured peaks of crystalline β-Ga₂O₃, In₂O₃ and Mg(OH)₂ were compared with our nearest ones. On the scale that we had fixed beforehand, from the highest peaks of ZnO and MgO, r²SCAN's with a whole hole were 1.0 eV off on average, or 30% of the peaks' spacing, which misses our bar of 15%. That matched different peaks of MgO, so after seeing the spectra we set the scale here on ZnO alone. On it the miss is 0.5 eV (15%) with a whole hole in either functional, which is no fresh test. Half a hole does as well on the oxides, but gives no separate first peak in the hydroxide. The heights weren't checked, and we found no measured spectrum of a film like these or of a defect.", "series": "O K edges: added H atoms in amorphous Ga–Zn oxide (Ga:Zn = 5:1)", "cell": {"name": "cell 1, site 136", "atoms_with_no_defect": "Ga60 Zn12 O102", "side_Å": 12.77, "film's_density_g/cm³": 5.2}, "charge": "+1", "hydrogen_is": "a hydroxyl", "atoms_within_4_Å_of_the_defect_or_described_below,_by_their_numbers_in_this_cell,_xyz_in_Å": "H 174: 0.00 0.00 0.00; O 127: 0.29 0.53 0.78; O 89: 0.12 -0.99 -1.48; Ga 10: 1.76 -0.30 1.54; Ga 9: -0.92 1.66 1.72; Ga 8: -1.70 -0.94 -1.72; O 136: -2.61 -0.24 -0.25; Ga 35: 1.09 0.30 -2.55; O 120: -0.38 1.59 -2.34; O 156: -1.37 -2.10 1.38; O 85: 2.29 1.18 -1.46; O 86: 2.84 -1.06 0.29; O 113: -0.58 3.09 0.49; O 146: 0.94 -1.32 2.82; O 106: -1.53 0.34 2.97; Ga 52: -0.25 3.11 -1.32; Ga 4: 1.41 -2.44 -1.89; Ga 25: -1.01 -1.44 3.16; O 144: 2.62 1.26 2.24; Ga 20: -3.10 -1.98 0.49; O 133: -2.35 -2.64 -1.26; O 134: -2.90 1.90 1.50; O 124: 0.62 -3.72 -0.41; Ga 46: -0.44 -3.63 1.10; Ga 6: 3.76 0.17 -0.82; O 168: 2.33 -1.16 -2.85; Ga 34: -3.72 1.19 -0.04; O 93: -2.32 -0.05 -3.23", "about_this_form": ["The film doesn't go back once this defect is undone, so its changes include a lasting rearrangement."], "O": "atom 127", "is": "a hydroxyl's O", "neighbours_(and_how_many_O_each_metal_has)": "Ga at 1.86 Å (4 O), Ga at 1.90 Å (5 O); H at 0.983 Å", "from_the_defect_Å": 0.98, "in_the_perfect_film": "Ga at 1.84 Å (4 O), Ga at 1.88 Å (5 O), Ga at 1.94 Å (4 O)", "moved_from_there_Å": 0.27, "initial-state_shift_in_r²SCAN_eV": 0.61, "of_which_the_change_from_the_perfect_film_eV": 0.57, "absorption_in_the_perfect_film": {"cross-section_in_Mb_at_every_0.5_eV_from_528_eV": {"r²SCAN, whole hole": "0.00 0.00 0.00 0.00 0.00 0.00 0.00 0.01 0.04 0.10 0.24 0.52 0.93 1.30 1.12 0.80 0.85 0.95 0.81 0.71 0.81 0.90 0.91 0.93 0.80 0.64 0.57 0.54 0.49 0.43 0.39 0.37 0.34 0.32 0.31 0.30 0.31 0.33 0.32 0.34 0.36", "r²SCAN, half a hole": "0.00 0.00 0.00 0.00 0.00 0.00 0.01 0.02 0.05 0.11 0.20 0.36 0.67 0.97 0.93 0.88 1.00 1.00 0.85 0.85 1.01 1.07 1.11 1.13 1.03 0.90 0.84 0.78 0.66 0.58 0.53 0.49 0.43 0.40 0.38 0.37 0.39 0.38 0.40 0.41 0.40", "LAK, whole hole": "0.00 0.00 0.00 0.00 0.00 0.00 0.00 0.02 0.05 0.12 0.26 0.53 0.94 1.29 1.07 0.78 0.84 0.93 0.77 0.68 0.78 0.87 0.89 0.90 0.76 0.61 0.54 0.52 0.46 0.42 0.39 0.37 0.35 0.32 0.30 0.29 0.31 0.32 0.31 0.33 0.35"}, "peaks_in_eV_(and_Mb)": {"r²SCAN, whole hole": "534.6 (1.32), 536.4 (0.95), 539.3 (0.93)", "r²SCAN, half a hole": "534.6 (0.99), 536.2 (1.03), 539.3 (1.14)", "LAK, whole hole": "534.5 (1.30), 536.4 (0.93), 539.3 (0.90)"}, "edge_eV": {"r²SCAN, whole hole": 533.02, "r²SCAN, half a hole": 533.19, "LAK, whole hole": 532.98}, "mean_energy_eV": {"r²SCAN, whole hole": 538.9, "r²SCAN, half a hole": 539.43, "LAK, whole hole": 538.87}}, "absorption_with_the_defect": {"cross-section_in_Mb_at_every_0.5_eV_from_528_eV": {"r²SCAN, whole hole": "0.00 0.00 0.00 0.00 0.00 0.00 0.00 0.00 0.00 0.00 0.01 0.04 0.12 0.28 0.50 0.69 0.81 0.82 0.93 1.27 1.51 1.42 1.24 1.16 1.13 1.06 0.89 0.66 0.55 0.53 0.51 0.48 0.45 0.42 0.37 0.33 0.31 0.29 0.28 0.28 0.29", "r²SCAN, half a hole": "0.00 0.00 0.00 0.00 0.00 0.00 0.00 0.00 0.00 0.01 0.03 0.06 0.11 0.20 0.34 0.49 0.53 0.54 0.63 0.76 0.90 1.06 1.15 1.28 1.34 1.48 1.52 1.24 0.98 0.88 0.81 0.73 0.67 0.60 0.50 0.45 0.40 0.37 0.36 0.35 0.36", "LAK, whole hole": "0.00 0.00 0.00 0.00 0.00 0.00 0.00 0.00 0.00 0.00 0.01 0.04 0.10 0.24 0.45 0.66 0.83 0.87 0.97 1.28 1.53 1.42 1.16 1.08 1.09 1.04 0.90 0.68 0.55 0.51 0.49 0.47 0.44 0.41 0.37 0.33 0.31 0.28 0.27 0.28 0.29"}, "peaks_in_eV_(and_Mb)": {"r²SCAN, whole hole": "538.0 (1.51)", "r²SCAN, half a hole": "540.8 (1.54)", "LAK, whole hole": "538.0 (1.53)"}, "edge_eV": {"r²SCAN, whole hole": 534.44, "r²SCAN, half a hole": 534.69, "LAK, whole hole": 534.51}, "mean_energy_eV": {"r²SCAN, whole hole": 539.85, "r²SCAN, half a hole": 540.75, "LAK, whole hole": 539.86}}, "change_from_the_perfect_film_eV": {"edge": {"r²SCAN, whole hole": 1.41, "r²SCAN, half a hole": 1.49, "LAK, whole hole": 1.53}, "mean energy": {"r²SCAN, whole hole": 0.95, "r²SCAN, half a hole": 1.32, "LAK, whole hole": 0.99}}, "run_times": ["r²SCAN ground state, with core levels and field gradients, in VASP, 2 runs (174 to 175 atoms): 551 to 562 s each on 16 vCPUs (AMD EPYC, Intel Xeon).", "r²SCAN single point with a core hole, and its absorption at that density, in VASP, 2 runs (174 to 175 atoms): 1,978 to 2,173 s each on 16 vCPUs (AMD EPYC, Intel Xeon).", "r²SCAN single point with half a core hole, and its absorption at that density, in VASP, 2 runs (174 to 175 atoms): 1,227 to 1,849 s each on 16 vCPUs (AMD EPYC, Intel Xeon).", "LAK single point with a core hole, and its absorption at that density, in VASP, 2 runs (174 to 175 atoms): 1,393 to 1,987 s each on 16 vCPUs (AMD EPYC).", "LAK ground state, with core levels and field gradients, in VASP, 2 runs (174 to 175 atoms): 617 to 934 s each on 16 vCPUs (AMD EPYC, Intel Xeon)."]}